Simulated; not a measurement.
{"formula": "MgMn5O7F", "space_group": "R3m", "property": "refractive index and optical absorption", "method": {"name": "r²SCAN+U by independent particles, moved to HSE06's gap, without excitons, local fields, phonons or spin–orbit coupling", "program": "dft", "known_error": "We have no test on magnets, and in our tests on 54 other crystals with direct gaps over 1.2 eV, it missed the refractive index measured below the gap by 3% on average."}, "notes": ["The onsets share the error of HSE06's gap. In our tests on 44 magnetic insulators of 3d metals, HSE06 missed the measured gap, mostly an edge of absorption, by 0.7 eV on average, and was usually too wide.", "The remaining notes are on the crystal's structure and ground state.", "In our tests on oxides of divalent Mn or Ni, the gap in r²SCAN with a U was mostly too narrow, by up to 1.8 eV.", "r²SCAN+U can choose the wrong magnetic order, or give one to a crystal that really has none."], "caution": "Some of these results are doubtful; see the notes after them.", "structure": {"cell": {"a": 6.074, "c": 15.031}, "sites": [["Mg", "3a", 0, 0, 0], ["Mn", "3a", 0, 0, 0.2169], ["Mn", "3a", 0, 0, 0.5994], ["Mn", "9b", 0.1616, 0.8384, 0.4307], ["O", "3a", 0, 0, 0.3475], ["O", "9b", 0.1501, 0.8499, 0.7017], ["O", "9b", 0.1832, 0.8168, 0.1679], ["F", "3a", 0, 0, 0.8714]], "relaxed_in": "r²SCAN+U (U = 1.7 eV on Mn)", "starting_structure": "a calculated one from the Materials Project"}, "values": {"refractive_index_at_long_wavelengths": 2.08, "electronic_permittivity": 4.34, "refractive_index_at_589_nm": 2.22, "refractive_index_at_589_nm_by_polarisation": {"across c": 2.26, "along c": 2.14}, "birefringence_at_long_wavelengths": 0.093, "birefringence_at_589_nm": 0.127, "abbe_number": null, "onset_of_direct_absorption_at_1_per_μm_eV": 2.52, "onset_above_band_gap_eV": 0.11, "onset_of_direct_absorption_at_10_per_μm_eV": 3.05, "direct_absorption_at_589_nm_per_μm": 0, "efficiency_of_an_ideal_solar_cell_0.5_μm_thick_by_direct_absorption_percent": 10.2}, "ground_state": {"method": "r²SCAN+U", "program": "dft", "energy_above_hull_meV_per_atom": 53, "magnetic_order": "antiferromagnetic"}, "notes_on_the_results": {"notes": ["Every transition is moved up by 1.28 eV, which makes the least direct gap 2.43 eV, as in HSE06. That is also its band gap, to within 0.02 eV.", "The transition across r²SCAN+U's least direct gap is forbidden or nearly so: its Kane energy 2|p|²/m is under 0.01 eV. No transition at that point up to 3.0 eV higher has a mean Kane energy of 1 eV.", "Some polarisation reaches 1 per μm at 2.51 eV, and at 2.90 eV all of them do, a spread of 0.39 eV. By axis, it is first reached at 2.90 eV across c and 2.51 eV along c. In between, the strongest absorption falls back to 1.6 per μm, at 2.74 eV.", "Up to 9 eV, the mean ε₂, smoothed by 0.1 eV, has 6 peaks, of which the lowest in energy and the most prominent are 3.9 at 3.4 eV, 2.6 at 4.7 eV, 2.3 at 5.2 eV and 3.9 at 6.9 eV.", "The mean index rises by 0.2013 from 656 to 486 nm, for an Abbe number of 6.1, which doesn't count, since the crystal absorbs at or near those wavelengths.", "Sunlight (AM1.5G) offers 7.3 mA/cm² above the band gap of 2.42 eV, of which a film 500 nm thick on a mirror, with no reflection at its front, absorbs 5.3. With only the radiative loss of a perfect absorber with that gap, a film's efficiency would be 10.2%. That is as uncertain as the absorption near the edge.", "The shift exceeds the gap that it corrects, so the strength of the absorption near the edge is uncertain. Where that absorption is strong, the index is uncertain too, even at long wavelengths. In a magnet one shift for all transitions is crude, and those within an ion's own shell, which colour many such crystals, are missing."]}, "run_times": {"this_property": ["HSE06 single point with band energies (28 atoms, 25 k-points, bands at 3 k-points, spin-polarised): 1.9 min on 16 vCPUs (Intel Xeon).", "r²SCAN+U single point with independent-particle optics (28 atoms, 108 k-points, 258 bands, k·p interpolation between the k-points, spin-polarised): 97 s on 16 vCPUs (AMD EPYC).", "r²SCAN+U single point with independent-particle optics (28 atoms, 108 k-points, 1 k-point for the optics, 85 empty bands, spin-polarised): 56 s on 16 vCPUs (AMD EPYC).", "Together these used 71 vCPU-minutes."]}}